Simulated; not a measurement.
{"formula": "CsLaP4O12", "space_group": "P2_1", "property": "infrared spectrum", "method": {"name": "r²SCAN, from the harmonic vibrations at Γ and the Born charges", "program": "dft", "known_error": "In our tests of r²SCAN on 200 measured infrared and Raman lines of 41 crystals, half of the frequencies were within 1.6% and nine in ten within 7%, soft ones worst, but no intensity was compared with a measurement."}, "notes": ["By symmetry, the optical modes are 53A + 52B, seen in both Raman and infrared spectra.", "Only a few kinds of bond are examined in naming a mode's motion, so it may also stretch others.", "The lines are at their harmonic, transverse frequencies. Stability away from Γ wasn't calculated. Intensities are areas, averaged over directions and for a mole of the formula as it's written. A relative one has the largest as 100. Brackets give the direction of the field that is absorbed. Only the main shares of the kinetic energy are given.", "The remaining notes are on the crystal's structure and ground state.", "The gap in r²SCAN is typically 20 to 30% too narrow, by our tests."], "values": {"infrared_active_lines": 105, "strongest_line_cm-1": 935, "its_intensity_km_per_mol": 1621, "total_intensity_km_per_mol": 13095, "highest_polar_longitudinal_frequency_cm-1": 1341, "lines": [{"frequency_cm-1": 31, "symmetry": "A (∥ b)", "relative_intensity": 0, "raman_active": true, "kinetic_energy": "Cs 96%"}, {"frequency_cm-1": 36, "symmetry": "B (⊥ b)", "relative_intensity": 1, "raman_active": true, "kinetic_energy": "Cs 75%"}, {"frequency_cm-1": 41, "symmetry": "B (⊥ b)", "relative_intensity": 0, "raman_active": true, "kinetic_energy": "O 74%"}, {"frequency_cm-1": 47, "symmetry": "A (∥ b)", "relative_intensity": 0, "raman_active": true, "kinetic_energy": "Cs 80%"}, {"frequency_cm-1": 52, "symmetry": "B (⊥ b)", "relative_intensity": 0, "raman_active": true, "kinetic_energy": "Cs 87%"}, {"frequency_cm-1": 57, "symmetry": "A (∥ b)", "relative_intensity": 0, "raman_active": true, "kinetic_energy": "Cs 69%, O 16%"}, {"frequency_cm-1": 62, "symmetry": "B (⊥ b)", "relative_intensity": 1, "raman_active": true, "kinetic_energy": "Cs 77%"}, {"frequency_cm-1": 70, "symmetry": "A (∥ b)", "relative_intensity": 0, "raman_active": true, "kinetic_energy": "O 40%, La 29%, Cs 17%"}, {"frequency_cm-1": 72, "symmetry": "A (∥ b)", "relative_intensity": 0, "raman_active": true, "kinetic_energy": "O 70%"}, {"frequency_cm-1": 76, "symmetry": "B (⊥ b)", "relative_intensity": 0, "raman_active": true, "kinetic_energy": "O 91%"}, {"frequency_cm-1": 77, "symmetry": "A (∥ b)", "relative_intensity": 0, "raman_active": true, "kinetic_energy": "O 68%, P 20%"}, {"frequency_cm-1": 84, "symmetry": "A (∥ b)", "relative_intensity": 0, "raman_active": true, "kinetic_energy": "O 87%"}, {"frequency_cm-1": 93, "symmetry": "B (⊥ b)", "relative_intensity": 0, "raman_active": true, "kinetic_energy": "O 73%, P 19%"}, {"frequency_cm-1": 104, "symmetry": "B (⊥ b)", "relative_intensity": 0, "raman_active": true, "kinetic_energy": "O 71%, P 22%"}, {"frequency_cm-1": 111, "symmetry": "A (∥ b)", "relative_intensity": 0, "raman_active": true, "kinetic_energy": "O 64%, P 32%"}, {"frequency_cm-1": 116, "symmetry": "A (∥ b)", "relative_intensity": 0, "raman_active": true, "kinetic_energy": "O 48%, La 27%, P 23%"}, {"frequency_cm-1": 122, "symmetry": "B (⊥ b)", "relative_intensity": 3, "raman_active": true, "kinetic_energy": "O 61%, P 23%, La 15%"}, {"frequency_cm-1": 129, "symmetry": "B (⊥ b)", "relative_intensity": 0, "raman_active": true, "kinetic_energy": "La 49%, O 40%"}, {"frequency_cm-1": 134, "symmetry": "A (∥ b)", "relative_intensity": 0, "raman_active": true, "kinetic_energy": "O 73%, P 19%"}, {"frequency_cm-1": 140, "symmetry": "B (⊥ b)", "relative_intensity": 1, "raman_active": true, "kinetic_energy": "O 63%, P 20%, La 16%"}, {"frequency_cm-1": 140, "symmetry": "A (∥ b)", "relative_intensity": 2, "raman_active": true, "kinetic_energy": "O 55%, La 27%, P 18%"}, {"frequency_cm-1": 151, "symmetry": "B (⊥ b)", "relative_intensity": 2, "raman_active": true, "kinetic_energy": "O 67%, P 22%"}, {"frequency_cm-1": 152, "symmetry": "A (∥ b)", "relative_intensity": 2, "raman_active": true, "kinetic_energy": "O 56%, La 36%"}, {"frequency_cm-1": 155, "symmetry": "B (⊥ b)", "relative_intensity": 5, "raman_active": true, "kinetic_energy": "O 49%, La 34%, P 17%"}, {"frequency_cm-1": 160, "symmetry": "A (∥ b)", "relative_intensity": 0, "raman_active": true, "kinetic_energy": "O 49%, La 37%"}, {"frequency_cm-1": 162, "symmetry": "A (∥ b)", "relative_intensity": 7, "raman_active": true, "kinetic_energy": "O 49%, La 35%, P 16%"}, {"frequency_cm-1": 165, "symmetry": "B (⊥ b)", "relative_intensity": 5, "raman_active": true, "kinetic_energy": "O 55%, La 29%, P 16%"}, {"frequency_cm-1": 175, "symmetry": "A (∥ b)", "relative_intensity": 3, "raman_active": true, "kinetic_energy": "O 65%, La 21%"}, {"frequency_cm-1": 177, "symmetry": "B (⊥ b)", "relative_intensity": 8, "raman_active": true, "kinetic_energy": "O 48%, La 40%"}, {"frequency_cm-1": 192, "symmetry": "B (⊥ b)", "relative_intensity": 5, "raman_active": true, "kinetic_energy": "O 86%"}, {"frequency_cm-1": 198, "symmetry": "A (∥ b)", "relative_intensity": 1, "raman_active": true, "kinetic_energy": "O 87%"}, {"frequency_cm-1": 202, "symmetry": "A (∥ b)", "relative_intensity": 0, "raman_active": true, "kinetic_energy": "O 88%"}, {"frequency_cm-1": 204, "symmetry": "B (⊥ b)", "relative_intensity": 2, "raman_active": true, "kinetic_energy": "O 83%"}, {"frequency_cm-1": 211, "symmetry": "B (⊥ b)", "relative_intensity": 3, "raman_active": true, "kinetic_energy": "O 90%"}, {"frequency_cm-1": 219, "symmetry": "A (∥ b)", "relative_intensity": 0, "raman_active": true, "kinetic_energy": "O 92%"}, {"frequency_cm-1": 231, "symmetry": "A (∥ b)", "relative_intensity": 4, "raman_active": true, "kinetic_energy": "O 81%, P 16%"}, {"frequency_cm-1": 261, "symmetry": "B (⊥ b)", "relative_intensity": 0, "raman_active": true, "kinetic_energy": "O 89%"}, {"frequency_cm-1": 273, "symmetry": "B (⊥ b)", "relative_intensity": 0, "raman_active": true, "kinetic_energy": "O 93%"}, {"frequency_cm-1": 277, "symmetry": "A (∥ b)", "relative_intensity": 0, "raman_active": true, "kinetic_energy": "O 89%"}, {"frequency_cm-1": 286, "symmetry": "B (⊥ b)", "relative_intensity": 0, "raman_active": true, "kinetic_energy": "O 89%"}, {"frequency_cm-1": 291, "symmetry": "A (∥ b)", "relative_intensity": 0, "raman_active": true, "kinetic_energy": "O 94%"}, {"frequency_cm-1": 302, "symmetry": "A (∥ b)", "relative_intensity": 0, "raman_active": true, "kinetic_energy": "O 94%"}, {"frequency_cm-1": 305, "symmetry": "B (⊥ b)", "relative_intensity": 0, "raman_active": true, "kinetic_energy": "O 91%"}, {"frequency_cm-1": 315, "symmetry": "B (⊥ b)", "relative_intensity": 0, "raman_active": true, "kinetic_energy": "O 87%"}, {"frequency_cm-1": 323, "symmetry": "A (∥ b)", "relative_intensity": 0, "raman_active": true, "kinetic_energy": "O 87%"}, {"frequency_cm-1": 332, "symmetry": "A (∥ b)", "relative_intensity": 0, "raman_active": true, "kinetic_energy": "O 92%"}, {"frequency_cm-1": 351, "symmetry": "B (⊥ b)", "relative_intensity": 1, "raman_active": true, "kinetic_energy": "O 87%"}, {"frequency_cm-1": 366, "symmetry": "A (∥ b)", "relative_intensity": 0, "raman_active": true, "kinetic_energy": "O 80%, P 20%"}, {"frequency_cm-1": 373, "symmetry": "B (⊥ b)", "relative_intensity": 1, "raman_active": true, "kinetic_energy": "O 77%, P 23%"}, {"frequency_cm-1": 380, "symmetry": "A (∥ b)", "relative_intensity": 1, "raman_active": true, "kinetic_energy": "O 77%, P 23%"}, {"frequency_cm-1": 381, "symmetry": "B (⊥ b)", "relative_intensity": 2, "raman_active": true, "kinetic_energy": "O 78%, P 22%"}, {"frequency_cm-1": 383, "symmetry": "A (∥ b)", "relative_intensity": 0, "raman_active": true, "kinetic_energy": "O 85%"}, {"frequency_cm-1": 403, "symmetry": "B (⊥ b)", "relative_intensity": 0, "raman_active": true, "kinetic_energy": "O 89%"}, {"frequency_cm-1": 418, "symmetry": "B (⊥ b)", "relative_intensity": 3, "raman_active": true, "kinetic_energy": "O 79%, P 20%"}, {"frequency_cm-1": 439, "symmetry": "A (∥ b)", "relative_intensity": 0, "raman_active": true, "kinetic_energy": "O 84%, P 16%"}, {"frequency_cm-1": 454, "symmetry": "A (∥ b)", "relative_intensity": 1, "raman_active": true, "kinetic_energy": "O 86%"}, {"frequency_cm-1": 455, "symmetry": "B (⊥ b)", "relative_intensity": 1, "raman_active": true, "kinetic_energy": "O 73%, P 26%"}, {"frequency_cm-1": 461, "symmetry": "A (∥ b)", "relative_intensity": 24, "raman_active": true, "kinetic_energy": "O 64%, P 36%"}, {"frequency_cm-1": 475, "symmetry": "B (⊥ b)", "relative_intensity": 3, "raman_active": true, "kinetic_energy": "O 86%"}, {"frequency_cm-1": 479, "symmetry": "B (⊥ b)", "relative_intensity": 12, "raman_active": true, "kinetic_energy": "O 74%, P 25%"}, {"frequency_cm-1": 483, "symmetry": "A (∥ b)", "relative_intensity": 3, "raman_active": true, "kinetic_energy": "O 72%, P 28%"}, {"frequency_cm-1": 487, "symmetry": "A (∥ b)", "relative_intensity": 0, "raman_active": true, "kinetic_energy": "O 70%, P 30%"}, {"frequency_cm-1": 493, "symmetry": "B (⊥ b)", "relative_intensity": 39, "raman_active": true, "kinetic_energy": "O 61%, P 39%"}, {"frequency_cm-1": 515, "symmetry": "A (∥ b)", "relative_intensity": 0, "raman_active": true, "kinetic_energy": "O 69%, P 31%"}, {"frequency_cm-1": 520, "symmetry": "B (⊥ b)", "relative_intensity": 0, "raman_active": true, "kinetic_energy": "O 67%, P 33%"}, {"frequency_cm-1": 525, "symmetry": "A (∥ b)", "relative_intensity": 3, "raman_active": true, "kinetic_energy": "O 65%, P 34%"}, {"frequency_cm-1": 539, "symmetry": "B (⊥ b)", "relative_intensity": 16, "raman_active": true, "kinetic_energy": "O 73%, P 27%"}, {"frequency_cm-1": 545, "symmetry": "B (⊥ b)", "relative_intensity": 11, "raman_active": true, "kinetic_energy": "O 69%, P 31%"}, {"frequency_cm-1": 551, "symmetry": "A (∥ b)", "relative_intensity": 1, "raman_active": true, "kinetic_energy": "O 73%, P 26%"}, {"frequency_cm-1": 566, "symmetry": "A (∥ b)", "relative_intensity": 0, "raman_active": true, "kinetic_energy": "O 76%, P 24%"}, {"frequency_cm-1": 572, "symmetry": "B (⊥ b)", "relative_intensity": 3, "raman_active": true, "kinetic_energy": "O 80%, P 19%"}, {"frequency_cm-1": 590, "symmetry": "B (⊥ b)", "relative_intensity": 0, "raman_active": true, "kinetic_energy": "O 69%, P 31%"}, {"frequency_cm-1": 600, "symmetry": "A (∥ b)", "relative_intensity": 0, "raman_active": true, "kinetic_energy": "O 73%, P 27%"}, {"frequency_cm-1": 672, "symmetry": "A (∥ b)", "relative_intensity": 5, "raman_active": true, "kinetic_energy": "O 54%, P 46%"}, {"frequency_cm-1": 688, "symmetry": "B (⊥ b)", "relative_intensity": 3, "raman_active": true, "kinetic_energy": "O 52%, P 48%"}, {"frequency_cm-1": 698, "symmetry": "B (⊥ b)", "relative_intensity": 7, "raman_active": true, "kinetic_energy": "O 61%, P 39%"}, {"frequency_cm-1": 709, "symmetry": "A (∥ b)", "relative_intensity": 0, "raman_active": true, "kinetic_energy": "P 51%, O 49%"}, {"frequency_cm-1": 733, "symmetry": "A (∥ b)", "relative_intensity": 0, "raman_active": true, "kinetic_energy": "P 50%, O 50%"}, {"frequency_cm-1": 746, "symmetry": "B (⊥ b)", "relative_intensity": 0, "raman_active": true, "kinetic_energy": "P 65%, O 34%", "motion": "stretches P–O"}, {"frequency_cm-1": 771, "symmetry": "B (⊥ b)", "relative_intensity": 1, "raman_active": true, "kinetic_energy": "P 64%, O 36%", "motion": "stretches P–O"}, {"frequency_cm-1": 777, "symmetry": "A (∥ b)", "relative_intensity": 5, "raman_active": true, "kinetic_energy": "P 72%, O 28%", "motion": "stretches P–O"}, {"frequency_cm-1": 877, "symmetry": "A (∥ b)", "relative_intensity": 38, "raman_active": true, "kinetic_energy": "O 87%", "motion": "stretches P–O"}, {"frequency_cm-1": 911, "symmetry": "B (⊥ b)", "relative_intensity": 41, "raman_active": true, "kinetic_energy": "O 83%, P 17%", "motion": "stretches P–O"}, {"frequency_cm-1": 935, "symmetry": "B (⊥ b)", "relative_intensity": 100, "raman_active": true, "kinetic_energy": "O 83%, P 17%", "motion": "stretches P–O"}, {"frequency_cm-1": 994, "symmetry": "A (∥ b)", "relative_intensity": 9, "raman_active": true, "kinetic_energy": "O 77%, P 23%", "motion": "stretches P–O"}, {"frequency_cm-1": 997, "symmetry": "A (∥ b)", "relative_intensity": 7, "raman_active": true, "kinetic_energy": "O 82%, P 18%", "motion": "stretches P–O"}, {"frequency_cm-1": 1030, "symmetry": "B (⊥ b)", "relative_intensity": 14, "raman_active": true, "kinetic_energy": "O 83%, P 17%", "motion": "stretches P–O"}, {"frequency_cm-1": 1059, "symmetry": "B (⊥ b)", "relative_intensity": 67, "raman_active": true, "kinetic_energy": "O 75%, P 25%", "motion": "stretches P–O"}, {"frequency_cm-1": 1062, "symmetry": "A (∥ b)", "relative_intensity": 25, "raman_active": true, "kinetic_energy": "O 80%, P 20%", "motion": "stretches P–O"}, {"frequency_cm-1": 1073, "symmetry": "A (∥ b)", "relative_intensity": 12, "raman_active": true, "kinetic_energy": "O 85%", "motion": "stretches P–O"}, {"frequency_cm-1": 1085, "symmetry": "B (⊥ b)", "relative_intensity": 4, "raman_active": true, "kinetic_energy": "O 80%, P 20%", "motion": "stretches P–O"}, {"frequency_cm-1": 1096, "symmetry": "B (⊥ b)", "relative_intensity": 8, "raman_active": true, "kinetic_energy": "O 88%", "motion": "stretches P–O"}, {"frequency_cm-1": 1117, "symmetry": "A (∥ b)", "relative_intensity": 0, "raman_active": true, "kinetic_energy": "O 79%, P 21%", "motion": "stretches P–O"}, {"frequency_cm-1": 1127, "symmetry": "A (∥ b)", "relative_intensity": 4, "raman_active": true, "kinetic_energy": "O 79%, P 21%", "motion": "stretches P–O"}, {"frequency_cm-1": 1155, "symmetry": "B (⊥ b)", "relative_intensity": 0, "raman_active": true, "kinetic_energy": "O 73%, P 27%", "motion": "stretches P–O"}, {"frequency_cm-1": 1158, "symmetry": "B (⊥ b)", "relative_intensity": 6, "raman_active": true, "kinetic_energy": "O 73%, P 27%", "motion": "stretches P–O"}, {"frequency_cm-1": 1178, "symmetry": "A (∥ b)", "relative_intensity": 9, "raman_active": true, "kinetic_energy": "O 72%, P 28%", "motion": "stretches P–O"}, {"frequency_cm-1": 1238, "symmetry": "A (∥ b)", "relative_intensity": 14, "raman_active": true, "kinetic_energy": "O 54%, P 46%", "motion": "stretches P–O"}, {"frequency_cm-1": 1240, "symmetry": "B (⊥ b)", "relative_intensity": 27, "raman_active": true, "kinetic_energy": "O 54%, P 46%", "motion": "stretches P–O"}, {"frequency_cm-1": 1241, "symmetry": "A (∥ b)", "relative_intensity": 3, "raman_active": true, "kinetic_energy": "O 55%, P 45%", "motion": "stretches P–O"}, {"frequency_cm-1": 1247, "symmetry": "A (∥ b)", "relative_intensity": 24, "raman_active": true, "kinetic_energy": "O 54%, P 46%", "motion": "stretches P–O"}, {"frequency_cm-1": 1254, "symmetry": "B (⊥ b)", "relative_intensity": 60, "raman_active": true, "kinetic_energy": "O 54%, P 46%", "motion": "stretches P–O"}, {"frequency_cm-1": 1267, "symmetry": "B (⊥ b)", "relative_intensity": 63, "raman_active": true, "kinetic_energy": "O 55%, P 45%", "motion": "stretches P–O"}, {"frequency_cm-1": 1272, "symmetry": "A (∥ b)", "relative_intensity": 55, "raman_active": true, "kinetic_energy": "O 55%, P 45%", "motion": "stretches P–O"}, {"frequency_cm-1": 1335, "symmetry": "B (⊥ b)", "relative_intensity": 4, "raman_active": true, "kinetic_energy": "O 56%, P 44%", "motion": "stretches P–O"}]}, "structure": {"cell": {"a": 7.262, "b": 9.34, "c": 8.883, "beta": 99.41}, "sites": [["Cs", "2a", 0.173, 0.0025, 0.1777], ["La", "2a", 0.2968, 0.837, 0.6973], ["P", "2a", 0.1479, 0.4621, 0.5441], ["P", "2a", 0.1956, 0.41, 0.2278], ["P", "2a", 0.4158, 0.6111, 0.072], ["P", "2a", 0.4392, 0.2299, 0.6267], ["O", "2a", 0.0038, 0.8674, 0.8161], ["O", "2a", 0.0355, 0.8883, 0.4897], ["O", "2a", 0.1591, 0.5979, 0.6316], ["O", "2a", 0.2281, 0.4917, 0.3893], ["O", "2a", 0.2291, 0.5382, 0.1157], ["O", "2a", 0.2926, 0.3546, 0.6406], ["O", "2a", 0.3445, 0.2999, 0.2312], ["O", "2a", 0.3458, 0.0893, 0.5931], ["O", "2a", 0.3557, 0.6826, 0.924], ["O", "2a", 0.424, 0.783, 0.4676], ["O", "2a", 0.427, 0.0068, 0.9102], ["O", "2a", 0.4559, 0.7346, 0.1984]], "relaxed_in": "r²SCAN", "starting_structure": "a measured one from the Crystallography Open Database"}, "ground_state": {"method": "r²SCAN", "program": "dft", "energy_above_hull_meV_per_atom": 0, "magnetic_order": "none"}, "notes_on_the_results": {"notes": ["The Born charges, as means over directions and each element's atoms, are 1.32 for Cs, 4.34 for La, 3.56 for P and −1.66 for O. A line's dipole needn't follow from the mean Born charges, since their principal values run from −3.64 to −0.82 for O."]}, "run_times": {"this_property": ["r²SCAN DFPT Γ-point phonons, permittivity and Born charges with their ground state (36 atoms, 16 k-points, further k-points of its own for the field's response): 5.6 min on 16 vCPUs (Intel Xeon)."]}}